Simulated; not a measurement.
{"formula": "CaGe2O5", "space_group": "Pbam", "property": "vacancy", "of": {"defect": "Ca vacancy", "charge": 0}, "method": {"name": "r²SCAN supercell, relaxed in a fixed cell", "program": "dft", "known_error": "In 25 pure metals the vacancy's energy was 0.3 eV from the measured one on average and up to 1.1 eV off, and five vacancies other than O's in compounds with a gap were 0.2 to 1.1 eV too low; no alloy or metallic compound was checked, and of magnetic compounds only two oxides, whose O vacancies were 0.3 and 0.9 eV too high."}, "notes": ["It is in a supercell of 128 atoms that repeats every 11.4 Å.", "In the compound the chemical potential of Ca is at most its element's, and wherever it is lower, the vacancy costs less by as much.", "Only the neutral defect was calculated, though in a crystal with a gap a charged one may cost less.", "The remaining notes are on the crystal's structure and ground state.", "The measured crystal that matches it was made under high pressure, and may be only metastable at normal pressure.", "The gap in r²SCAN is typically 20 to 30% too narrow, by our tests."], "caution": "Some of these results are doubtful; see the notes after them.", "structure": {"cell": {"a": 7.314, "b": 8.294, "c": 5.722}, "sites": [["Ca", "4g", 0.1352, 0.3337, 0], ["Ge", "4e", 0, 0, 0.2466], ["Ge", "4h", 0.1086, 0.6458, 0.5], ["O", "4f", 0, 0.5, 0.2918], ["O", "4g", 0.1573, 0.0552, 0], ["O", "4h", 0.1567, 0.0719, 0.5], ["O", "8i", 0.1057, 0.7926, 0.2602]], "relaxed_in": "r²SCAN", "starting_structure": "a measured one from the Crystallography Open Database"}, "values": {"formation_energy_with_its_atom_put_in_its_element_eV": 11.1, "element_as": "fcc Ca (space group Fm-3m)", "change_of_net_moment_muB": 0.0}, "ground_state": {"method": "r²SCAN", "program": "dft", "energy_above_hull_meV_per_atom": 0, "magnetic_order": "none"}, "notes_on_the_results": {"notes": ["With no atom moved, it would take 12.33 eV in a run without spin, and perhaps far less with spin.", "Relaxing moves the nearest atoms: 8 O by between 0.59 Å inwards and 0.17 Å outwards. That counts only the distance from the site, and the whole move is up to 1.20 Å. The distances that shorten by 0.4 Å or more, to under 3.6 Å, are 1 O–O from 2.55 to 1.52 Å, 1 Ca–O from 4.19 to 3.43 Å, 1 Ge–O from 4.16 to 3.00 Å, 1 O–O from 3.92 to 2.97 Å, 1 O–O from 4.21 to 3.15 Å, 2 O–O from 3.61 to 3.17 Å and 1 more, which may include new bonds.", "The crystal's gap in r²SCAN is 3.77 eV, and the vacancy leaves 2.0 electrons in it, about 0.3 eV above the valence band. Further filled levels lie up to about 0.3 eV above the valence band.", "A learned potential (PET-OMat) gave DFT its first guess, and found no other low minimum by pushing the atoms around this vacancy. Four further starting structures for DFT had a new bond between two of the vacancy's anions. One of those gave the lowest form. Also relaxed: the same site from its first guess, 0.52 eV higher (its largest move is O's 0.17 Å); the same site from a starting structure with bonded anions, 1.00 eV higher (its largest move is O's 1.25 Å, its shortest new contact is O–O at 1.50 Å and its highest filled level lies about 0.5 eV above the valence band); the same site from a starting structure with bonded anions, 1.35 eV higher (its largest move is O's 1.47 Å, its shortest new contact is O–O at 1.50 Å and its highest filled level lies about 0.6 eV above the valence band); the same site from a starting structure with bonded anions, 1.95 eV higher."]}, "run_times": {"this_property": ["The learned potential PET-OMat, relaxations of a supercell with a vacancy (127 atoms, 1 defect position): 81 s on 16 vCPUs (Intel Xeon).", "r²SCAN relaxation in a fixed cell, 7 runs (4 k-points): from 50 s (127 atoms, 5 steps) to 3.1 min (127 atoms, spin-polarised, 9 steps) on 16 vCPUs (AMD EPYC), summing to 10 min.", "r²SCAN single point, 16 runs (127 atoms): from 41 s (4 k-points) to 2.0 min (16 k-points) on 16 vCPUs (AMD EPYC), summing to 19 min.", "r²SCAN single point, 2 runs (32 atoms): 17 s (16 k-points) and 26 s (64 k-points) on 4 vCPUs (AMD EPYC).", "Together these used 8.3 vCPU-hours.", "Its runs, timed or not, include those on the perfect crystal, but not any shared ones behind its element's energy."]}}